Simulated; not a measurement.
{"formula": "SnVS3", "space_group": "Pnma", "property": "orbital make-up of the electronic states", "method": {"name": "r²SCAN+rVV10, with Löwdin's projections of the states", "program": "our DFT code", "known_error": "In our tests on 61 crystals, our DFT code and VASP agreed within 0.05 eV on a centre and 1 point on a share nine times in ten, but another choice of orbitals often changes a share by 10 to 60% of itself, and typically moves a centre by 0.1 eV, or by 0.3 for an early metal's d and 0.7 for a metal's p."}, "notes": ["Our DFT code projects the states on free atoms' orbitals, made orthogonal by Löwdin's method, and our own script averages over energy, so counts and shares are approximate.", "A shell's centre is the mean energy of the middle 80% of its filled states, over all its element's atoms, and its marks are the means around their 10% and 90% points. Its count includes its share of the bonds, so a formally empty shell has one too.", "Energies are from the Fermi level, and states are counted down to −17 eV. A shell may have gaps between its marks, so its centre is a mean and needn't be a level. Weight in a distant band can pull a mark far out, and the centre too.", "Densities of states are of both spins, and are converged to about 5%, except beside narrow peaks and in dips. Those at the Fermi level are averaged over about 0.1 eV, so beside a steep edge they take in its tail.", "The rest of the states lies in shells that aren't named, such as most elements' outer s, or in no orbital, as between the atoms. Most metals' empty p shells aren't projected on, so their neighbours' counts and shares take in part of that weight.", "These states are calculated without spin–orbit coupling, which would split Sn 5p.", "The remaining notes are on the crystal's structure and ground state.", "Without a U, r²SCAN+rVV10 can turn an insulating sulfide or selenide with moments into a metal, as r²SCAN did GaV₄S₈ in our tests, though most such metals had no gap in HSE06 either.", "r²SCAN+rVV10 can give a metal moments that are too large, or that the real one lacks, and can choose the wrong order."], "values": {"filled_shells": {"Sn 5s": {"electrons_per_atom": 1.7, "centre_eV": -5.64, "lower_mark_eV": -10.6, "upper_mark_eV": -0.8}, "Sn 5p": {"electrons_per_atom": 1.8, "centre_eV": null, "lower_mark_eV": null, "upper_mark_eV": -1.1}, "V 3d": {"electrons_per_atom": 3.7, "centre_eV": -2.16, "lower_mark_eV": -5.9, "upper_mark_eV": -0.2}, "S 3p": {"electrons_per_atom": 4.6, "centre_eV": -3.13, "lower_mark_eV": -5.6, "upper_mark_eV": -1.2}}, "states_at_the_fermi_level_per_eV_per_atom": 0.4, "mean_states_per_eV_per_atom_in_ranges_from_the_fermi_level": {"−1.5 to 0 eV": 0.55, "−0.3 to 0 eV": 0.61, "0 to 0.3 eV": 0.31, "0 to 1.5 eV": 0.34}, "shares_at_the_fermi_level_percent": {"V 3d": 50, "S 3p": 33, "Sn 5s": 8, "Sn 5p": 6, "the rest": 3}, "states_at_the_fermi_level_per_eV_per_atom_of_its_element": {"Sn 5s": 0.15, "Sn 5p": 0.12, "V 3d": 1.0, "S 3p": 0.22}}, "structure": {"cell": {"a": 8.552, "b": 3.621, "c": 13.01}, "sites": [["Sn", "4c", 0.0292, 0.25, 0.1599], ["V", "4c", 0.1471, 0.25, 0.5366], ["S", "4c", 0.0045, 0.25, 0.3885], ["S", "4c", 0.1812, 0.25, 0.9832], ["S", "4c", 0.2728, 0.25, 0.7055]], "relaxed_in": "r²SCAN+rVV10", "starting_structure": "a calculated one from the Alexandria database"}, "ground_state": {"method": "r²SCAN+rVV10", "program": "our DFT code", "energy_above_hull_meV_per_atom": 92, "magnetic_order": "ferromagnetic"}, "notes_on_the_results": {"notes": ["Part of Sn 5p lies far down, among the s bands, which pull its lower mark down to −13.2 eV, and can pull its centre too, which comes out at −5.07 eV, so neither is given as a value.", "Within 1.5 eV of the Fermi level the density of states, per eV and atom and averaged over about 0.1 eV, is highest (0.72) at −1.10 eV. Within 1.5 eV of the Fermi level it is lowest (0.17) at +0.60 eV."]}, "run_times": {"this_property": ["Our DFT code, r²SCAN+rVV10 single point with density of states (20 atoms, 120 k-points, 720-point k-mesh for the density of states, spin-polarised): 1.9 min on 16 vCPUs (AMD EPYC)."]}}